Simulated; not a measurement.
{"formula": "ScV6Sn6", "space_group": "P6/mmm", "property": "Mössbauer parameters", "of": {"nucleus": "119Sn"}, "method": {"name": "r²SCAN", "program": "dft", "known_error": "In our tests its isomer shifts missed 27 measured ones by 0.12 mm/s on average, and its splittings were typically a quarter off, and too large for tin(II)."}, "notes": ["The parameters are for atoms at rest. Velocities are for the γ ray of 23.87 keV. The splitting has the sign of eQVzz, for the excited level's tabulated quadrupole moment Q of −132 mb (Stone, IAEA, INDC(NDS)-0833, 2021). A site's number counts its element's sites in the structure's order.", "The isomer shift is against CaSnO₃ or SnO₂, from the density at the nucleus by a straight line that is fitted to the measured shifts of 27 sites. How well it ranks similar crystals hasn't been tested.", "Spin–orbit coupling is left out, which can move the gradients at and beside Sn. In our tests it moved some heavy elements' by next to nothing, and Bi's in Bi₂Se₃ by over half."], "structure": {"cell": {"a": 5.432, "c": 9.204}, "sites": [["Sc", "1a", 0, 0, 0], ["V", "6i", 0.5, 0, 0.2478], ["Sn", "2c", "1/3", "2/3", 0], ["Sn", "2d", "1/3", "2/3", 0.5], ["Sn", "2e", 0, 0, 0.3199]], "relaxed_in": "r²SCAN", "starting_structure": "a guess, made by putting other elements into another crystal's structure, and relaxing or resizing it with learned potentials"}, "values": {"sites": {"Sn1": {"isomer_shift_mm_per_s": 1.7, "quadrupole_splitting_mm_per_s": 1.73, "Vzz_1e21_V_per_m2": -20.9, "asymmetry": 0, "Vzz_axis": "along c"}, "Sn2": {"isomer_shift_mm_per_s": 1.91, "quadrupole_splitting_mm_per_s": 2.13, "Vzz_1e21_V_per_m2": -25.7, "asymmetry": 0, "Vzz_axis": "along c"}, "Sn3": {"isomer_shift_mm_per_s": 1.76, "quadrupole_splitting_mm_per_s": -1.48, "Vzz_1e21_V_per_m2": 17.9, "asymmetry": 0, "Vzz_axis": "along c (towards a neighbouring Sc)"}}, "mean_isomer_shift_mm_per_s": 1.79}, "ground_state": {"method": "r²SCAN", "program": "dft", "energy_above_hull_meV_per_atom": 0, "magnetic_order": "none"}, "notes_on_the_results": {"notes": ["By Löwdin's projections, Sn1's valence shell holds 1.37 s and 3.15 p electrons, of which the p orbital along the axis of Vzz holds 1.18 electrons, and the two across it 0.98 each on average; Sn2's valence shell holds 1.43 s and 2.84 p electrons, of which the p orbital along the axis of Vzz holds 1.15 electrons, and the two across it 0.84 each on average; Sn3's valence shell holds 1.43 s and 3.06 p electrons, of which the p orbital along the axis of Vzz holds 0.91 electrons, and the two across it 1.08 each on average. These counts move charge from anions to cations, so they compare only between sites with like neighbours, and to about 0.03 electron. In our tests such counts followed large changes of a gradient, but not always those of about 10%. In a few test crystals an s electron was worth about +3.6 mm/s of shift, and a p electron −0.4."]}, "run_times": {"this_property": ["r²SCAN single point with electric field gradients (13 atoms, 1,008 k-points): 10 s on 16 vCPUs (AMD EPYC).", "r²SCAN single point with electric field gradients (13 atoms, 486 k-points): 22 s on 4 vCPUs (AMD EPYC).", "r²SCAN single point (13 atoms, 486 k-points): 32 s on 4 vCPUs (AMD EPYC).", "Together these used 6.3 vCPU-minutes."]}}